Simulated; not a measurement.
{"formula": "Cu4Te5O12Cl4", "space_group": "P4/n", "property": "relaxed structure and formation energy", "method": {"name": "r²SCAN", "program": "our DFT code", "known_error": "On oxides and halides in our tests, it missed measured formation enthalpies by 0.07 eV per atom and volumes by 1% on average. Its competing phases and elements may have used any of our builds. Put on one zero, their energies agreed within 0.13 meV per atom in nine of ten, but about one magnetic run in fifty ended in another state."}, "notes": ["A learned potential took the relaxation's first steps, and DFT finished it. No distortion of lower symmetry was looked for, except any that an order of spins or orbitals brings, so the crystal may be unstable against one.", "The values with spin–orbit coupling rest on a further run, with no atom moved and the spins started along c. All the others leave it out. In our tests on six compounds, our DFT code and VASP differed by 0.01 eV per atom on average in the coupling's effect on the formation energy.", "The hull is built from a list of measured and predicted phases of these elements, in the same method. Most of those were relaxed by a learned potential and then loosely by DFT, which in a few left the potential's cell as it was.", "In our tests the cohesive energies of 22 transition metals missed by 0.4 eV per atom on average, and a compound carries its elements' errors in proportion.", "A label such as Te1 counts that element's sites, in the structure's order.", "The formation energy is relative to fcc Cu, trigonal Te, Cl₂ molecules and O₂ molecules.", "Our list of phases has no other structure of this formula, so none was compared.", "r²SCAN binds monovalent Cu in oxides too weakly against divalent Cu and the metal, by about 0.1 eV for each Cu atom in our test against measurement. So it makes Cu₂O unstable against CuO and Cu, though the real one is stable. r²SCAN binds monovalent Cu in halides too weakly against divalent Cu and the metal, by 0.3 to 0.5 eV for each Cu atom in our tests against measurement. So it makes the real CuCl, CuBr and CuI unstable, and halides with less Cu too stable.", "Its gap is called direct or indirect in the zone of the magnetic cell, which is twice as large as the crystal's primitive cell and folds its bands.", "r²SCAN can choose the wrong magnetic order, or give one to a crystal that really has none."], "caution": "Some of these results are doubtful; see the notes after them.", "structure": {"origin_choice": 2, "cell": {"a": 11.437, "c": 6.335}, "sites": [["Cu", "8g", 0.0951, 0.7435, 0.1492], ["Te", "2c", 0.25, 0.25, 0.135], ["Te", "8g", 0.0215, 0.6759, 0.6302], ["Cl", "8g", 0.054, 0.3838, 0.8346], ["O", "8g", 0.0779, 0.7881, 0.4399], ["O", "8g", 0.096, 0.2143, 0.2712], ["O", "8g", 0.1286, 0.716, 0.8534]], "relaxed_in": "r²SCAN", "before_relaxation": {"source": "a calculated one from the Materials Project", "space_group": "P4/n", "origin_choice": 2, "cell": {"a": 11.567, "c": 6.396}, "sites": [["Cu", "8g", 0.0931, 0.7447, 0.15], ["Te", "2c", 0.25, 0.25, 0.1329], ["Te", "8g", 0.0208, 0.6768, 0.629], ["Cl", "8g", 0.0537, 0.3826, 0.8273], ["O", "8g", 0.077, 0.7915, 0.441], ["O", "8g", 0.0961, 0.2123, 0.2688], ["O", "8g", 0.1279, 0.714, 0.8554]]}}, "values": {"formation_energy_eV_per_atom": -0.965, "energy_above_hull_meV_per_atom": 0, "cohesive_energy_eV_per_atom": 3.61, "band_gap_eV": 1.5, "gap_is_direct": false, "least_direct_gap_eV": 1.51, "density_g_per_cm3": 4.91, "volume_Å3_per_atom": 16.57, "magnetic_order": "antiferromagnetic", "kind_of_order_is_decided_in_this_method": true, "net_moment_μB_per_formula_unit": 0.0, "formation_energy_with_spin_orbit_eV_per_atom": -0.954, "band_gap_with_spin_orbit_eV": 1.49, "dimensions_of_bonding": 3, "is_polar": false, "nearest_neighbours_Å": {"Te–O": 1.88, "Cu–O": 1.92, "Cu–Cl": 2.24}, "neighbours": {"Cu": "4 O (3 at 1.92 to 2.01 and 1 at 2.53 Å) and 1 Cl at 2.24 Å [distorted CuO₄Cl square pyramid]", "Te1": "4 O at 2.00 Å", "Te2": "4 O (3 at 1.88 to 1.94 and 1 at 2.49 Å) [TeO₃ trigonal pyramid]", "Cl": "1 Cu at 2.24 Å", "O1": "2 Te at 1.88 and 2.49 Å and 1 Cu at 1.92 Å", "O2": "2 Te at 1.94 and 2.00 Å (128° apart)", "O3": "1 Te at 1.93 Å and 3 Cu (1 at 1.94, 1 at 2.01 and 1 at 2.53 Å)"}, "shortest_distances_of_other_pairs_Å": {"Cu–Cu": 3.14}, "lowest_mixture_of_other_formulas": [{"formula": "Cu2Te2O5Cl2", "space_group": "P-4", "share_of_atoms": 0.88, "formation_energy_eV_per_atom": -0.945, "structure_is_from": "the Materials Project"}, {"formula": "TeO2", "space_group": "P4_32_12", "share_of_atoms": 0.12, "formation_energy_eV_per_atom": -1.056, "structure_is_from": "the Materials Project"}], "energy_above_that_mixture_meV_per_atom": -6}, "notes_on_the_results": {"notes": ["Through its 1 Cl and 4 O, Cu shares edges with 3 Cu and 1 Te, and corners with 3 Te. Through its 4 O, Te1 shares corners with 4 Te (Te–O–Te 128°). Through its 4 O, Te2 shares an edge with 1 Cu, and corners with 3 Cu and 3 Te (Te–O–Te 128 to 150°).", "The relaxed crystal is itself among the listed phases, one from the Materials Project, and the Materials Project or the COD lists a sample in its space group.", "Without a U, the gap in r²SCAN of a compound with moments on an open d shell can be several times too narrow."]}, "run_times": {"relaxation_and_ground_state": ["The learned potential PET-MAD, first guess at the structure, which DFT may not use (50 atoms): 20 s on 4 vCPUs (AMD EPYC).", "Our DFT code, r²SCAN single point, 32 runs (spin-polarised): from 12 s (50 atoms, 12 k-points, light settings) to 75 s (100 atoms, 8 k-points, light settings) on 16 vCPUs, summing to 17 min.", "Our DFT code, r²SCAN single point (50 atoms, 12 k-points, light settings): 36 s on 4 vCPUs (Intel Xeon).", "Our DFT code, r²SCAN relaxation (50 atoms, 12 k-points, spin-polarised, 9 steps): 39 s on 16 vCPUs (AMD EPYC).", "Our DFT code, r²SCAN single point with band energies, 3 runs (100 atoms, spin-polarised): from 51 s (4 k-points, bands at 12 k-points) to 1.8 min (36 k-points, bands at 22 k-points) on 16 vCPUs (AMD EPYC), summing to 3.9 min.", "Our DFT code, r²SCAN+SOC single point with band energies (100 atoms, 4 k-points, bands at 12 k-points): 6.0 min on 16 vCPUs (AMD EPYC).", "Together these used 7.4 vCPU-hours."]}}